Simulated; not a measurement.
{"step": "SiH2F2* → SiHF2* + H*", "face": "Ir(100)", "about": "Part of a network of reactions for the thermal atomic layer deposition of Ir on itself. The slab was cut from the crystal at rev-vdW-DF2's lattice (a = 3.859 Å), and is 7.7 Å thick, with its lowest 60% of atoms held. In rev-vdW-DF2 its surface energy is 22% above that of the lowest face that was tried, (111). In rev-vdW-DF2's tests of this slab with Cl, CO and an adatom, a finer k-mesh than the energies' moved an energy of adsorption by up to 0.009 eV (0.5%), a wider cell (where the site was the same) by 0.02 eV (0.9%), and more held layers by 0.06 eV (3.3%), where the percentages are of those energies' mean size. This face is as it was cut. A real clean Ir(100) takes on a denser, nearly hexagonal top layer, which many adsorbates undo, and which wasn't calculated.", "method": "Plane-wave PAW DFT in our DFT code. rev-vdW-DF2 made the structures and vibrations, from starts that learned potentials proposed, and r²SCAN+rVV10, optB88-vdW and RPBE are single points on those structures. optB88-vdW is close kin to rev-vdW-DF2, so their agreement shows little, and RPBE has no dispersion, so it binds large fragments too weakly. A star marks what is adsorbed. Each fragment is alone in its cell on a clean face, where a film that grows is crowded and rough. Energies are electronic, with no zero-point energy unless they say so. The slab is Ir80, with its lowest 48 atoms held, in a cell of 1.19 nm² by 25 Å, with a dipole correction. Its k-mesh is 2×2 shifted for structures and 3×3 shifted for energies, which are extrapolated from a Gaussian smearing of 0.2 eV. Each energy had a search for lower electronic states. rev-vdW-DF2's also tested for a magnet, and the other methods have spin only where it found one. Wavenumbers are with the slab held still, so by the reduced mass the stretch of a bond to one of its atoms is too low, by up to about half where that atom is much the lighter. Reactants and products are each at their lowest found, and apart, from runs that aren't among those timed here. For a metal complex that any cycle doses, a whole silane, H2, O2, O3 and N2O, that is only among the forms in which it lands from the gas. Free molecules and solids were relaxed in rev-vdW-DF2 too, in cells and meshes of their own, and each method has one cutoff for them and the slab. Atoms count as bonded within 1.22 times the sum of their covalent radii plus 0.1 Å, and hollows of different stacking aren't told apart.", "search": "The learned potential PET-MAD began 18 scans and 40 guesses with the bonds half made, and refined the lowest, which it also tried at 24 other places. Another learned potential climbed from 32 copies of the lowest tops. DFT tried 2 of the lowest paths, and a lower one may exist. Moves between sites and conformers are taken to be faster than the step. One calculator jumped between all these structures, which is the likely cause of any warning on its trajectory's energy.", "known_errors": ["Against 15 barriers of small molecules on Ru, Rh, Ir and NiAl, derived from measurements (three are those of functionals that match molecular beams, one of them RPBE), the mean absolute error was 0.41 eV (46% of the mean size) in rev-vdW-DF2, 0.50 (55%) in r²SCAN+rVV10, 0.35 (39%) in optB88-vdW and 0.16 (18%) in RPBE. On average rev-vdW-DF2 put the 7 from the gas 0.56 eV (77%) too low, the 5 splittings on the surface 0.29 eV (31%) too low and the 3 recombinations 0.28 eV (22%) too high. In rev-vdW-DF2, 29 differences between them of over 0.2 eV (0.87 on average) were 58% off, and 86% had the right sign. So rev-vdW-DF2 missed our pass mark (0.2 eV and 25%, with differences under 50% off and 85% right in sign). RPBE met it. Trends between faces are barely tested. No measured case had a halogen, a precursor or a large ligand, or was on Mo or a silicide.", "A random 162 steps were searched again on PET-MAD alone, about three times as hard and from another seed. In rev-vdW-DF2 its top was over 0.1 eV lower (about 14% of a typical barrier) in 24, and that much higher in 11. Only 10 of the lower ones were converged saddles that lead to the products, and those were at most 0.5 eV lower.", "As a test of the program alone, VASP made r²SCAN+rVV10 single points on the same structures for 1099 steps of smaller fragments without spin. Its barriers differed from our DFT code's by a mean 0.004 eV (0.6% of their mean size), and by at most 0.03."], "outcome": "On the lowest proposed path DFT found no saddle, and its start relaxed straight to the products. The top is no stationary point: DFT relaxed it with its reacting coordinates held where PET-MAD's path was highest, and with springs on any other bond within the adsorbate that was about to part.", "in_rev-vdW-DF2": {"apart": {"SiHF2*": "Si to 1 Ir", "H*": "H to 2 Ir"}, "along_the_path": {"top": {"eV_against_the_top_on_the_structures_mesh": 0.0, "parting_Si2–H4_Å": 1.49, "bonded": "no bond to the slab"}, "after": {"eV_against_the_top_on_the_structures_mesh": -1.61, "parting_Si2–H4_Å": 2.52, "bonded": "Si to 1 Ir; H to 2 Ir"}}, "at_the_top": {"bonds_to_the_slab_Å": "none, and the nearest contact is 2.90 Å", "own_bonds_Å": {"F1–Si2": 1.6, "Si2–H3": 1.47, "Si2–H4": 1.49, "Si2–F5": 1.6}, "bader_charge_e": -0.03, "bader_charges_e": {"F1": -0.86, "Si2": 2.99, "H3": -0.65, "H4": -0.65, "F5": -0.86}, "work_function_eV": {"clean": 5.81, "with_it": 5.55}, "largest_move_of_a_slab_atom_Å": 0.01, "wavenumbers_cm-1": "83i 8i 21 27 43 46 298 651 700 818 857 923 925 2147 2251", "structure_Å": "F1 0.00 0.00 3.41; Si2 1.30 0.86 3.74; H3 1.32 1.12 5.19; H4 1.30 2.08 2.88; F5 2.59 -0.02 3.38"}}, "notes": ["SiH2F2* has no energy, as it relaxed to SiF2* + 2 H*."], "doubts": ["Some of these results are doubtful; see the notes after them."], "notes_on_the_results": {"doubts": ["On PET-MAD the molecule broke as it landed in 75 of 112 tries, so it probably also has a faster way to split than this one."]}, "run_times": ["a search for a fragment's poses with the learned potential PET-MAD (85 atoms): 766 s on 16 vCPUs (AMD EPYC).", "a search for a step's saddles with the learned potential PET-MAD (85 atoms): 1,338 s on 16 vCPUs (Intel Xeon).", "rev-vdW-DF2 search for a saddle and its ends in our DFT code, with the learned potential PET-MAD choosing the steps (85 atoms): 1,046 s on 16 vCPUs (AMD EPYC).", "rev-vdW-DF2 relaxation of a slab in our DFT code (80 atoms): 58 s on 16 vCPUs (Intel Xeon).", "rev-vdW-DF2 single point on a slab in our DFT code, with a search for lower electronic states, 3 runs (80 to 85 atoms): 29 to 641 s each on 16 vCPUs (AMD EPYC, Intel Xeon).", "r²SCAN+rVV10 single point on a slab in our DFT code, with a search for lower electronic states, 2 runs (80 to 85 atoms): 193 to 916 s each on 16 vCPUs (AMD EPYC, Intel Xeon).", "optB88-vdW single point on a slab in our DFT code, with a search for lower electronic states, 2 runs (80 to 85 atoms): 49 to 133 s each on 16 vCPUs (AMD EPYC, Intel Xeon).", "RPBE single point on a slab in our DFT code, with a search for lower electronic states, 2 runs (80 to 85 atoms): 56 to 111 s each on 16 vCPUs (AMD EPYC, Intel Xeon).", "searches for saddles and their ends with a learned potential, and not DFT (85 atoms): 7 s on one shared H100.", "rev-vdW-DF2 force constants of an adsorbate by finite differences in our DFT code (85 atoms): 523 s on 16 vCPUs (AMD EPYC)."]}